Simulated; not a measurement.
{"material": "amorphous SiO₂/largely crystalline HfO₂ with an oxide layer of 50% Ba and 50% Sc", "family": "dipole layers between amorphous silica and largely crystalline hafnia", "design": {"dopant": "Sc", "codopant": "Ba", "share": 50}, "added_cations_1e14_per_cm2": {"Ba": 3.63, "Sc": 3.63}, "method": "Learned potentials made this structure. NEP89 quenched the two films, and PET-MAD relaxed them, and then, with every mass set to 25 u, melted the middle of the stack at 5000 K, held it at 3200 K for 4.5 ps, cooled it to 1400 K in 9 ps and then to 100 K, and relaxed it. r²SCAN at 500 eV (PAW, Γ point, dipole correction) then relaxed it for up to 12 steps, towards 0.12 eV/Å. Atoms tagged 0 stayed where the potentials put them, and those tagged 2 moved as one body. The undoped stacks' and crystalline oxides' values were calculated beforehand in the DFT code, with the same PAW files. A threshold shift is the vacuum step of a blank, which is the same stack with a layer of HfO₂, less this stack's.", "check_against_measurements": "This method missed its check: for six elements, differences between mean shifts were 0.32 V off, where 0.25 was allowed and predicting no change gives 0.44. That supports a large change's direction, and not its size. The other quantities are unchecked. No measured shift was compared for Ba. Measured with Sc alone, in other stacks: −0.05 V for a whole film of its oxide, with fixed charge taken out (Adachi et al., ECS Transactions 11(4), 157, 2007).", "limits": "There is no silicon channel, gate metal or fixed charge, and the layer was put at the interface by hand. The potentials have no explicit long-range electrostatics. PET-MAD's energies favour large dipoles more than r²SCAN's do, so it probably exaggerates differences between layers. The slab's free faces can set its gap. The melt's height is fixed by an assumed volume for each oxide, which the added thickness mostly repeats.", "note": "This is one small glass. Its step scatters from glass to glass by 0.6 to 1.2 V, depending on the layer, so only the mean of many is a prediction. A state's shares are as the DFT code divides it among the atoms, and another division would give other shares.", "zero_of_the_shifts": "The blank only adds HfO₂ to HfO₂, which should shift nothing, yet its vacuum step lies 0.26 ± 0.05 V from that of the stack with no layer, for an unknown cause. So the zero of these shifts is unsure by about that much, and those from the blank were mostly more negative than the measured ones.", "threshold_shift_of_all_cells_V": {"mean": -0.88, "standard_error": 0.081, "cells": 128, "mean_from_the_stack_with_no_layer": -0.615}, "r2SCAN": {"vacuum_step_hafnia_less_silica_eV": -1.33, "slab_gap_eV": 4.246, "highest_filled_state_shares": {"O": 0.94, "Si": 0.0, "Hf": 0.06, "Sc": 0.0, "Ba": 0.0}, "lowest_empty_state_shares": {"O": 0.4, "Si": 0.0, "Hf": 0.59, "Sc": 0.0, "Ba": 0.0}, "threshold_shift_V": 0.556, "largest_force_left_eV_per_angstrom": 0.502, "dopants": {"Ba": {"effective_coordination_number": 6.69, "oxygen_bond_angstrom": 2.799, "share_of_its_oxygens_on_Si": 0.32, "share_of_its_oxygens_on_Hf": 0.71}, "Sc": {"effective_coordination_number": 5.09, "oxygen_bond_angstrom": 2.081, "share_of_its_oxygens_on_Si": 0.33, "share_of_its_oxygens_on_Hf": 0.61}}, "Si_O_Si_bridges": 42, "oxygens_on_one_Si": 12, "O_O_bonds": 0}, "structure_from_the_learned_potentials": {"cell_angstrom": [10.5, 10.5, 29.0], "elements": "O O O O O O Si O O O O Si O Si O O O O O O Si Si O O O Si O O Si Si O O Si O O O Si Si O O O Si O Si O Si O O O O O Si Si Si O O Si Si O Si O Si O Si O O O Si O O O Si O O O Hf O O O Hf Hf Hf O O O Hf Hf O O O O O O O O O O O Hf O O Hf O Hf O Hf O O Hf Hf O O Hf O O Hf Hf Hf O O O O O Hf Hf Hf O O O O O O Hf O O O Hf Hf O O Hf Hf O O O Sc Ba O O Ba Sc O Sc Ba O Ba O O O O Sc O", "tags": "100011010110110101000100011010111101001101001011100110001101101100100010121122221211212212122221111112212112212121122112222121111212211211122212111111111111111111", "positions_angstrom": [[0.817, 4.332, 11.549], [0.661, 9.747, 8.051], [6.392, 0.08, 5.786], [7.056, 6.276, 7.675], [0.585, 2.843, 16.378], [6.669, 4.608, 9.791], [3.548, 4.322, 8.297], [3.661, 10.468, 12.627], [1.014, 5.761, 5.428], [1.794, 9.715, 10.757], [6.864, 8.415, 13.147], [2.032, 4.522, 5.727], [2.664, 6.165, 11.8], [7.757, 9.064, 9.401], [0.21, 8.219, 5.933], [8.653, 2.278, 9.359], [8.786, 9.761, 6.775], [3.61, 5.265, 9.592], [6.623, 9.384, 8.2], [3.448, 2.837, 8.945], [7.683, 5.137, 8.606], [7.346, 9.527, 14.319], [4.848, 4.446, 7.328], [6.923, 8.059, 5.85], [3.56, 4.6, 5.075], [9.912, 6.817, 9.246], [5.173, 5.418, 11.738], [0.083, 6.417, 7.839], [1.481, 10.401, 9.311], [8.781, 2.547, 7.8], [6.996, 8.243, 10.579], [1.479, 3.456, 13.868], [2.137, 0.046, 12.163], [7.211, 0.539, 13.739], [0.452, 0.403, 5.672], [10.0, 1.682, 14.454], [10.4, 6.648, 6.229], [6.131, 1.59, 6.353], [9.361, 1.591, 11.792], [9.233, 8.232, 12.163], [1.228, 3.154, 5.278], [1.768, 3.204, 12.268], [7.602, 1.926, 6.912], [0.953, 1.858, 6.239], [0.504, 6.774, 10.442], [5.069, 4.354, 5.721], [8.827, 5.71, 9.614], [8.43, 10.38, 10.004], [7.064, 3.518, 12.283], [2.431, 1.623, 6.848], [10.278, 2.245, 7.293], [0.945, 2.27, 14.861], [9.382, 1.168, 10.282], [3.51, 1.493, 8.04], [5.62, 2.829, 5.401], [5.017, 1.381, 7.506], [7.743, 7.719, 11.949], [6.715, 4.826, 11.446], [8.871, 6.285, 5.743], [3.709, 5.056, 11.193], [0.418, 1.064, 9.713], [7.275, 6.494, 6.084], [7.579, 6.108, 11.993], [1.006, 5.963, 11.753], [2.263, 4.556, 7.339], [8.531, 4.134, 7.668], [9.062, 8.171, 8.981], [10.399, 9.663, 6.605], [6.222, 5.468, 5.329], [3.064, 0.186, 8.85], [0.491, 6.506, 13.179], [7.186, 9.444, 6.665], [7.082, 3.958, 19.979], [3.893, 10.262, 23.913], [4.223, 3.984, 19.602], [8.448, 0.185, 18.914], [9.129, 2.615, 21.911], [7.389, 7.822, 23.867], [7.395, 10.264, 23.916], [5.64, 3.863, 23.495], [5.709, 5.577, 19.754], [7.392, 1.204, 22.39], [1.81, 7.732, 18.574], [4.292, 7.153, 15.332], [3.89, 2.569, 23.863], [1.698, 0.994, 17.225], [3.895, 6.449, 22.39], [9.142, 0.085, 22.102], [5.684, 5.488, 17.799], [3.889, 5.012, 23.921], [10.356, 0.193, 17.017], [2.135, 2.609, 21.91], [0.395, 5.009, 23.925], [9.137, 7.863, 21.91], [5.644, 0.086, 22.098], [5.805, 2.844, 17.76], [0.19, 6.469, 20.308], [4.06, 1.375, 20.266], [1.977, 5.991, 19.483], [7.49, 8.959, 19.205], [9.507, 1.99, 19.11], [5.644, 9.114, 23.488], [5.638, 2.612, 21.907], [4.106, 4.12, 17.306], [7.39, 5.014, 23.925], [9.201, 3.765, 19.559], [4.71, 7.999, 17.801], [0.385, 2.567, 23.866], [9.139, 3.864, 23.5], [5.786, 2.405, 19.68], [5.644, 5.333, 22.106], [7.398, 6.056, 15.791], [7.392, 6.452, 22.395], [3.873, 6.465, 20.262], [2.656, 5.54, 17.561], [2.146, 9.111, 23.488], [0.396, 6.446, 22.393], [6.921, 4.277, 16.395], [7.749, 0.812, 17.244], [2.151, 7.858, 21.903], [7.384, 2.571, 23.868], [3.899, 7.82, 23.861], [9.143, 5.337, 22.113], [2.432, 2.646, 19.755], [3.892, 1.2, 22.388], [0.384, 8.744, 17.475], [0.951, 4.087, 19.537], [1.668, 1.623, 12.041], [7.202, 1.116, 20.246], [0.4, 7.817, 23.86], [2.388, 9.664, 17.133], [2.143, 5.331, 22.103], [9.143, 9.116, 23.493], [1.227, 9.729, 13.235], [10.051, 9.396, 19.311], [0.393, 10.258, 23.919], [8.968, 7.721, 19.681], [10.444, 8.416, 13.793], [7.412, 6.469, 20.283], [2.14, 0.083, 22.099], [0.391, 1.199, 22.393], [2.141, 3.863, 23.496], [1.522, 1.041, 19.287], [5.644, 7.862, 21.903], [3.289, 3.622, 11.832], [5.971, 7.493, 16.334], [10.158, 5.481, 15.895], [7.94, 3.082, 15.196], [2.183, 1.28, 15.194], [4.806, 1.418, 14.502], [9.126, 1.934, 16.456], [0.803, 7.861, 15.661], [8.277, 2.18, 13.27], [3.95, 9.214, 19.771], [8.664, 4.071, 17.675], [4.283, 7.998, 12.979], [8.844, 9.107, 14.778], [6.202, 9.291, 15.425], [5.008, 3.952, 15.586], [9.584, 7.221, 17.835], [3.092, 7.631, 16.797], [2.998, 2.524, 17.753]]}, "structure_after_r2SCAN": {"cell_angstrom": [10.5, 10.5, 29.0], "elements": "O O O O O O Si O O O O Si O Si O O O O O O Si Si O O O Si O O Si Si O O Si O O O Si Si O O O Si O Si O Si O O O O O Si Si Si O O Si Si O Si O Si O Si O O O Si O O O Si O O O Hf O O O Hf Hf Hf O O O Hf Hf O O O O O O O O O O O Hf O O Hf O Hf O Hf O O Hf Hf O O Hf O O Hf Hf Hf O O O O O Hf Hf Hf O O O O O O Hf O O O Hf Hf O O Hf Hf O O O Sc Ba O O Ba Sc O Sc Ba O Ba O O O O Sc O", "tags": "100011010110110101000100011010111101001101001011100110001101101100100010121122221211212212122221111112212112212121122112222121111212211211122212111111111111111111", "positions_angstrom": [[0.688, 4.446, 11.41], [0.661, 9.747, 8.051], [6.392, 0.08, 5.786], [7.056, 6.276, 7.675], [-0.063, 3.139, 16.22], [6.605, 4.646, 9.738], [3.548, 4.322, 8.297], [3.445, 10.526, 12.855], [1.014, 5.761, 5.428], [1.788, 9.795, 10.808], [6.637, 8.26, 13.178], [2.032, 4.522, 5.727], [2.563, 6.244, 11.761], [7.706, 9.04, 9.402], [0.21, 8.219, 5.933], [8.62, 2.268, 9.35], [8.786, 9.761, 6.775], [3.534, 5.282, 9.582], [6.623, 9.384, 8.2], [3.448, 2.837, 8.945], [7.683, 5.137, 8.606], [7.073, 9.325, 14.403], [4.848, 4.446, 7.328], [6.923, 8.059, 5.85], [3.56, 4.6, 5.075], [9.868, 6.827, 9.216], [5.067, 5.447, 11.71], [0.083, 6.417, 7.839], [1.466, 10.418, 9.327], [8.781, 2.547, 7.8], [6.88, 8.25, 10.562], [1.04, 3.648, 13.763], [1.972, 0.153, 12.24], [6.985, 0.33, 13.814], [0.452, 0.403, 5.672], [9.5, 1.914, 14.342], [10.4, 6.648, 6.229], [6.131, 1.59, 6.353], [9.179, 1.512, 11.794], [8.998, 8.299, 12.188], [1.228, 3.154, 5.278], [1.556, 3.31, 12.238], [7.602, 1.926, 6.912], [0.953, 1.858, 6.239], [0.44, 6.928, 10.418], [5.069, 4.354, 5.721], [8.83, 5.687, 9.619], [8.411, 10.342, 9.974], [6.894, 3.498, 12.169], [2.431, 1.623, 6.848], [10.278, 2.245, 7.293], [0.431, 2.526, 14.775], [9.321, 1.145, 10.275], [3.51, 1.493, 8.04], [5.62, 2.829, 5.401], [5.017, 1.381, 7.506], [7.544, 7.69, 11.944], [6.588, 4.837, 11.383], [8.871, 6.285, 5.743], [3.592, 5.097, 11.191], [0.368, 1.058, 9.722], [7.275, 6.494, 6.084], [7.503, 6.075, 11.957], [0.91, 6.054, 11.693], [2.263, 4.556, 7.339], [8.531, 4.134, 7.668], [8.972, 8.134, 8.934], [10.399, 9.663, 6.605], [6.222, 5.468, 5.329], [3.064, 0.186, 8.85], [0.374, 6.615, 13.109], [7.186, 9.444, 6.665], [6.244, 4.244, 19.776], [2.77, 10.632, 23.773], [3.264, 4.369, 19.332], [7.492, 0.475, 18.985], [8.006, 2.985, 21.772], [6.266, 8.192, 23.728], [6.272, 10.634, 23.776], [4.517, 4.233, 23.356], [4.526, 6.197, 19.394], [6.268, 1.574, 22.251], [0.747, 7.973, 18.335], [3.647, 7.3, 15.444], [2.767, 2.939, 23.723], [1.184, 0.995, 17.026], [2.772, 6.819, 22.25], [8.019, 0.455, 21.962], [4.921, 5.483, 17.545], [2.766, 5.382, 23.781], [9.858, 0.33, 16.649], [1.012, 2.979, 21.77], [-0.728, 5.379, 23.786], [8.014, 8.233, 21.77], [4.521, 0.456, 21.958], [4.895, 2.875, 17.612], [-0.883, 6.78, 20.15], [3.023, 1.766, 20.168], [0.899, 6.248, 19.319], [6.472, 9.304, 19.26], [8.775, 2.061, 19.465], [4.521, 9.484, 23.348], [4.515, 2.982, 21.768], [3.242, 4.309, 17.071], [6.267, 5.384, 23.785], [8.249, 3.878, 19.525], [4.068, 7.746, 18.117], [-0.738, 2.937, 23.726], [8.016, 4.234, 23.36], [4.799, 2.876, 19.591], [4.52, 5.703, 21.966], [6.682, 5.968, 15.681], [6.269, 6.822, 22.256], [2.671, 6.799, 20.156], [1.776, 5.755, 17.431], [1.023, 9.481, 23.348], [-0.727, 6.816, 22.253], [6.132, 4.182, 16.273], [7.171, 0.925, 17.162], [1.028, 8.228, 21.764], [6.261, 2.94, 23.728], [2.776, 8.19, 23.721], [8.02, 5.706, 21.973], [1.41, 2.854, 19.514], [2.769, 1.57, 22.248], [-0.718, 8.867, 17.198], [-0.058, 4.366, 19.362], [1.502, 1.716, 12.055], [6.115, 1.475, 20.133], [-0.723, 8.187, 23.72], [2.113, 9.807, 17.082], [1.02, 5.701, 21.963], [8.02, 9.485, 23.353], [0.955, 9.831, 13.227], [9.056, 9.602, 19.03], [-0.73, 10.628, 23.779], [7.905, 7.971, 19.551], [10.24, 8.447, 13.739], [6.296, 6.805, 20.114], [1.017, 0.453, 21.96], [-0.732, 1.569, 22.253], [1.018, 4.232, 23.356], [0.747, 1.134, 19.013], [4.522, 8.231, 21.764], [3.098, 3.706, 11.862], [5.342, 7.36, 16.417], [9.328, 5.571, 15.776], [7.125, 2.919, 15.071], [1.656, 1.518, 15.094], [4.649, 1.168, 15.022], [8.539, 2.058, 16.302], [0.383, 7.895, 15.664], [7.871, 2.051, 13.146], [2.821, 9.555, 19.714], [7.907, 3.905, 17.525], [4.029, 8.057, 13.031], [8.575, 8.885, 14.926], [5.88, 9.091, 15.46], [4.244, 3.957, 15.409], [8.435, 7.459, 17.616], [2.241, 7.75, 16.736], [2.162, 2.735, 17.619]]}, "run_times": ["melt and quench of 2 cells with the learned potential PET-MAD, 64 runs (162 atoms): 1,989 to 7,762 s each on 4 vCPUs (AMD EPYC, Intel Xeon).", "r²SCAN relaxation, 128 runs (162 atoms): 109 to 644 s each on 16 vCPUs (AMD EPYC, Intel Xeon).", "HSE06 single point, 4 runs (162 atoms): 524 to 730 s each on 16 vCPUs (AMD EPYC)."]}